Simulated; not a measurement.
{"formula": "Cd2ZnTe3", "space_group": "Cc", "property": "electronic permittivity and Born charges", "method": {"name": "HSE06 perturbation theory, with the ions held, on the structure from r²SCAN+rVV10", "program": "dft", "known_error": "In our tests of HSE06 on 19 crystals without moments, the electronic permittivity was typically 2% from the measured one, and at worst 35% too low."}, "notes": ["Those differ slightly, which adds to the error of any difference between the runs, and can by itself fail a check.", "The structure's stability wasn't tested in HSE06.", "The values leave out spin–orbit coupling.", "The remaining notes are on the crystal's structure and ground state.", "The gap in r²SCAN+rVV10 is typically 20 to 30% too narrow, by our tests.", "With spin–orbit coupling a gap in r²SCAN+rVV10 is usually too narrow, so it needn't be nearer the real one than the gap without."], "caution": "Some of these results are doubtful; see the notes after them.", "structure": {"cell": {"a": 7.791, "b": 13.542, "c": 7.771, "beta": 109.16}, "sites": [["Cd", "4a", 0, 0.0845, 0], ["Cd", "4a", 0.0022, 0.2542, 0.4994], ["Zn", "4a", 0.0006, 0.4203, 0.9987], ["Te", "4a", 0.1166, 0.4253, 0.3602], ["Te", "4a", 0.1208, 0.2601, 0.8823], ["Te", "4a", 0.1423, 0.0843, 0.3832]], "relaxed_in": "r²SCAN+rVV10", "starting_structure": "a calculated one from the Alexandria database"}, "values": {"electronic_permittivity": null, "refractive_index": null, "principal_refractive_indices": null, "birefringence": null, "reflectance_below_the_gap": null, "electronic_polarisability_Å3_per_formula_unit": null, "electronic_permittivity_tensor": null, "born_charges_e": null}, "ground_state": {"method": "r²SCAN+rVV10", "program": "dft", "energy_above_hull_meV_per_atom": 4, "magnetic_order": "none"}, "notes_on_the_results": {"notes": ["The numbers that follow are only as calculated, and are too unsure to count as results. The response to a field didn't converge with the k-points of our usual mesh, and a run on a finer one gave no result.", "Electronic permittivity ε∞, with the ions held: 6.92 along b, and from 6.85 to 6.97 in the plane of a and c, with a mean of 6.91. Well below the gap and above the vibrations, the mean gives a refractive index of 2.629, and the birefringence is 0.023.", "Born charges in e, as means over directions: Cd1 +2.19, Cd2 +2.18, Zn +2.08, Te1 −2.14, Te2 −2.16, Te3 −2.16.", "Where the gap without exact exchange is narrow or closed, as it is here, HSE06's electronic permittivity can be far off."]}, "run_times": {"this_property": ["HSE06 single point (12 atoms, 3×3×3 k-mesh): 38 s on 16 vCPUs (AMD EPYC).", "HSE06 DFPT permittivity and Born charges with their ground state (12 atoms, 3×3×3 k-mesh): 18 min on 32 vCPUs (AMD EPYC).", "r²SCAN DFPT permittivity and Born charges with their ground state (12 atoms, 3×3×3 k-mesh): 2.3 min on 16 vCPUs (AMD EPYC).", "r²SCAN DFPT permittivity and Born charges with their ground state (12 atoms, 4×4×4 k-mesh, 6×6×6 k-mesh for the density and further k-points of its own for the field's response): 3.1 min on 16 vCPUs (AMD EPYC).", "HSE06 DFPT permittivity and Born charges with their ground state, unfinished (12 atoms, 100 k-points): 10 h on 32 vCPUs (AMD EPYC).", "Together these used 331 vCPU-hours."]}}